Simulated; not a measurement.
{"formula": "Co3O4", "space_group": "Fd-3m", "property": "the elastic constants, and the bulk, shear and Young's moduli, in HSE06", "method": {"name": "small strains in HSE06, starting from the crystal as relaxed in HSE06", "program": "dft", "run_in": "HSE06", "as_run": ["The DFT code strained the relaxed crystal in HSE06. Its stresses aren't corrected for its coarse k-mesh, since we make no such correction for a magnetic insulator."], "in_general": "The crystal is relaxed in HSE06, with D3 dispersion if its ground state is in HSE06+D3 or has layers, chains or molecules, and strained slightly along each independent direction, in its magnetic order. Each cell's atoms are relaxed on a coarse k-mesh, and r²SCAN's change of stress on a fine one corrects for that, except in magnetic, correlated or nearly gapless insulators. The moduli are Hill's means at 0 K. The DFT code relaxes the crystal and each strained cell's atoms, and gives the stresses. Our own scripts combine them and fit the constants."}, "notes": ["The DFT code strained the relaxed crystal in HSE06. Its stresses aren't corrected for its coarse k-mesh, since we make no such correction for a magnetic insulator."], "structure": {"origin_choice": 2, "cell": {"a": 8.055}, "sites": [["Co", "8a", 0.125, 0.125, 0.125], ["Co", "16d", 0.5, 0.5, 0.5], ["O", "32e", 0.2645, 0.2645, 0.2645]], "relaxed_in": "HSE06", "starting_structure": "a measured one from the Crystallography Open Database"}, "values": {"bulk_modulus_in_HSE06_in_GPa": 233, "shear_modulus_in_HSE06_in_GPa": 98, "Young's_modulus_in_HSE06_in_GPa": 257}, "notes_on_the_results": {"notes": ["Elastic constants in GPa (atoms relaxed under strains of about 1%, averaged over magnetic domains): C₁₁ = 326, C₁₂ = 186, C₄₄ = 122.", "A polycrystal, by Hill's mean: bulk modulus 233 GPa, shear modulus 97.6 GPa, Young's modulus 257 GPa, Poisson's ratio 0.32."]}, "run_times": {"this_calculation": ["HSE06 relaxation in a fixed cell for the elastic constants, 5 runs (28 atoms, 25 k-points, spin-polarised): from 2.2 min (1 step) to 18 min (6 steps) on 16 vCPUs (AMD EPYC), summing to 71 min."]}}